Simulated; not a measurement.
{"formula": "Cu5O4(PO4)2", "space_group": "P2_1/c", "property": "vacancy", "of": {"defect": "P vacancy", "charge": 0}, "method": {"name": "r²SCAN supercell, relaxed in a fixed cell", "program": "dft", "known_error": "In 25 pure metals the vacancy's energy was 0.3 eV from the measured one on average and up to 1.1 eV off; no alloy or metallic compound was checked, and of magnetic compounds only two oxides, whose O vacancies were 0.3 and 0.9 eV too high."}, "notes": ["The remaining notes are on the crystal's structure and ground state.", "Without a U, r²SCAN can turn an insulating oxide or halide with moments into a metal.", "r²SCAN can give a metal moments that are too large, or that the real one lacks, and can choose the wrong order."], "caution": "Some of these results are doubtful; see the notes after them.", "values": {"formation_energy_with_its_atom_put_in_its_element_eV": null, "element_as": null, "change_of_net_moment_muB": null}, "structure": {"cell": {"a": 4.548, "b": 10.19, "c": 8.76, "beta": 92.48}, "sites": [["Cu", "2a", 0, 0, 0], ["Cu", "4e", 0.0308, 0.2367, 0.3665], ["Cu", "4e", 0.0492, 0.5693, 0.864], ["P", "4e", 0.4858, 0.6937, 0.3885], ["O", "4e", 0.135, 0.0868, 0.8299], ["O", "4e", 0.1427, 0.578, 0.0729], ["O", "4e", 0.262, 0.7161, 0.7921], ["O", "4e", 0.3022, 0.6184, 0.5026], ["O", "4e", 0.3295, 0.2051, 0.518], ["O", "4e", 0.3258, 0.1133, 0.2118]], "relaxed_in": "r²SCAN", "starting_structure": "a calculated one from the Materials Project"}, "ground_state": {"method": "r²SCAN", "program": "dft", "energy_above_hull_meV_per_atom": 111, "magnetic_order": "ferromagnetic", "kind_of_order_is_decided_in_this_method": false}, "notes_on_the_results": {"notes": ["Those differ slightly, which adds to the error of any difference between the runs, and can by itself fail a check.", "Its energy isn't settled. The crystal itself has a lower form, into which the defect lets it relax. With the atom put back, the supercell of 76 atoms relaxes to 4 meV per atom under the crystal, or 0.27 eV in all. There O has moved furthest, by 0.31 Å, and to within 0.1 Å the space group is P2_1. In a metal, so small a gain may come from the sampling of k-points. It changes the moments of atoms over 5.0 Å away by up to 0.8 μB, so the supercell has left the crystal's magnetic state. In a supercell of 76 atoms that repeats every 9.1 Å, the calculation gave 9.08 eV for the vacancy, against black P (space group Cmce; measured enthalpies usually start from red P or else from white P, which lies higher). The vacancy is set against the supercell relaxed without it, which lies 0.27 eV under the undistorted crystal. The cell's net moment changed by +2.17 μB. A lone vacancy's energy in this crystal may be very different, so nothing here counts as a value. A learned potential (PET-OMat) gave DFT its first guess.", "The remaining notes are on the crystal's structure and ground state.", "Another structure of this formula, one from the Materials Project in space group P-1, lies 19 meV per atom below the crystal.", "The magnetic order is undecided, since the lowest states are too close to rank with confidence."]}, "run_times": {"this_property": ["The learned potential PET-OMat, relaxations of a supercell with a vacancy (75 atoms, 1 defect position): 1.8 min on 16 vCPUs (AMD EPYC).", "r²SCAN relaxation in a fixed cell, 2 runs (75 atoms, 3×3×3 k-mesh, spin-polarised): 4.8 min (11 steps) and 19 min (27 steps) on 16 vCPUs (AMD EPYC).", "r²SCAN single point, 5 runs (spin-polarised): from 24 s (38 atoms, 54 k-points) to 22 min (75 atoms, 180 k-points) on 16 vCPUs, summing to 37 min.", "r²SCAN relaxation in a fixed cell, with its SCF unconverged (76 atoms, 3×3×3 k-mesh, spin-polarised, 4 steps): 68 min on 16 vCPUs (Intel Xeon).", "r²SCAN relaxation in a fixed cell (76 atoms, 3×3×3 k-mesh, spin-polarised, 17 steps): 4.0 h on 32 vCPUs (Intel Xeon).", "Together these used 163 vCPU-hours.", "Its runs, timed or not, include those on the perfect crystal, but not any shared ones behind its element's energy."]}}